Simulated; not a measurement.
{"formula": "Lu0.625Gd0.375TaO4", "space_group": "P2/c", "property": "random alloy", "of": {"alloy": "Lu1-xGdxTaO4", "x": 0.375}, "method": {"name": "r²SCAN on a special quasirandom cell of 96 atoms, at 0 K and without the entropy of mixing; the gap is HSE06's without spin–orbit coupling, from that cell's highest filled level to its lowest empty one", "program": "The DFT code, and icet 4.0 for the arrangement"}, "notes": ["The gap is that of one small arrangement, whose outermost levels may lie on a few atoms, so it can differ in a larger cell.", "In our tests two codes' mixing energies differed by up to 1.3 meV per atom, which here would be 0.03 eV in the interaction parameter.", "r²SCAN can choose the wrong magnetic order for an end member, or give one to a crystal that really has none.", "The distances are means over each shared site's 8 nearest atoms.", "The formation energy is relative to ferromagnetic hcp Gd, hcp Lu (ferromagnetic in r²SCAN, unlike the real metal; the moments lower that metal by about 25 meV per Lu atom), bcc Ta and O₂ molecules."], "structure": {"cell": {"a": 5.095, "b": 5.458, "c": 5.281, "beta": 96.32}, "sites": [[{"Lu": 0.625, "Gd": 0.375}, "2e", 0, 0.2321, 0.25], ["Ta", "2f", 0.5, 0.6946, 0.25], ["O", "4g", 0.2497, 0.0848, 0.5986], ["O", "4g", 0.2685, 0.4344, -0.0038]], "relaxed_in": "r²SCAN", "starting_structure": "one between the relaxed LuTaO4 and GdTaO4, both begun in the structure of LuTaO4, which is a calculated one from the Materials Project"}, "values": {"band_gap_eV": 5.73, "mixing_energy_meV_per_atom": 2.9, "interaction_parameter_eV_per_shared_site": 0.075, "formation_energy_eV_per_atom": -3.517, "net_spin_moment_μB_per_atom": 0.0, "mean_sizes_of_spin_moments_in_atomic_spheres_μB": {"Gd": 6.86}, "density_g_per_cm3": 9.4, "volume_Å3_per_atom": 12.16, "volume_above_vegards_law_percent": 0.0, "mean_nearest_neighbour_distances_Å": {"Lu–O": 2.35, "Gd–O": 2.39}}, "ground_state": {"method": "r²SCAN", "program": "dft", "energy_above_hull_meV_per_atom": 3}, "notes_on_the_results": {"notes": ["The cell's spins were started in the antiferromagnetic order that was found for GdTaO4. No other start was tried, so a lower state may exist, and a real alloy's spins may be disordered. The mixing energy is taken from each end member's own lowest state, which for LuTaO4 has no moments.", "The search for the arrangement kept half of the Gd atoms on the sites of each direction of spin, as a random alloy has them on average. The cell is partly ordered, since its pairs' correlations miss a random alloy's by up to 0.56, so its mixing energy may differ from a random alloy's.", "The structure is the supercell's average, in LuTaO4's symmetry, and the atoms lie up to 0.08 Å from its sites. A learned potential took the relaxation's first steps, and DFT finished it."], "on_the_method": {"known_error": "In our tests on 35 oxides of early transition metals to which it gave over 4 eV, HSE06's gap was always wider than the measured one, mostly an edge of absorption, by 1.0 eV on average."}}, "run_times": {"this_property": ["r²SCAN single point, 3 runs (12 atoms): from 7 s (48 k-points) to 14 s (280 k-points) on 4 vCPUs (Intel Xeon), summing to 33 s.", "r²SCAN single point (96 atoms, 48 k-points, spin-polarised): 8.5 min on 16 vCPUs (Intel Xeon).", "r²SCAN relaxation (12 atoms, 72 k-points, 7 steps): 12 s on 4 vCPUs (Intel Xeon 6975P-C).", "r²SCAN relaxation (96 atoms, 12 k-points, spin-polarised, 6 steps): 8.6 min on 16 vCPUs (Intel Xeon).", "r²SCAN single point with band energies, 4 runs (12 atoms, 72 k-points): from 8 s (bands at 30 k-points) to 22 s (bands at 148 k-points) on 4 vCPUs, summing to 59 s.", "r²SCAN single point with band energies, 3 runs (96 atoms, 48 k-points, spin-polarised): from 12 min (bands at 37 k-points) to 25 min (bands at 30 k-points) on 16 vCPUs (Intel Xeon), summing to 59 min.", "r²SCAN+SOC single point with band energies (12 atoms, 48 k-points, bands at 16 k-points): 20 s on 4 vCPUs (Intel Xeon 6975P-C).", "r²SCAN+SOC single point with band energies (12 atoms, 48 k-points, with a search for the band edges over many further k-points): 11 s on 16 vCPUs (Intel Xeon).", "The learned potential PET-OMat, first guess at the structure, which DFT may not use (12 atoms): 11 s on 4 vCPUs (Intel Xeon).", "r²SCAN single point, 13 runs (spin-polarised): from 8 s (12 atoms, 36 k-points, light settings) to 17 s (12 atoms, 60 k-points) on 4 vCPUs (AMD EPYC), summing to 2.7 min.", "r²SCAN single point, 6 runs (spin-polarised): from 8 s (24 atoms, 20 k-points, light settings) to 19 s (12 atoms, 280 k-points) on 16 vCPUs (AMD EPYC), summing to 67 s.", "r²SCAN relaxation (12 atoms, 60 k-points, spin-polarised, 6 steps): 11 s on 16 vCPUs (AMD EPYC).", "r²SCAN single point with band energies, 3 runs (12 atoms, 280 k-points, spin-polarised): from 16 s (bands at 15 k-points) to 26 s (bands at 148 k-points) on 16 vCPUs (AMD EPYC), summing to 59 s.", "The learned potential PET-OMat, relaxations of the shaken end members, with the choice of their supercell (96 atoms): 56 s on 4 vCPUs (Intel Xeon).", "icet and the learned potential PET-OMat, search for a special quasirandom structure, and its relaxation to start DFT from, 2 runs (96 atoms): 82 s to 2.0 min each on 4 vCPUs.", "HSE06 single point with band energies (96 atoms, 8 k-points, bands at 2 k-points, spin-polarised): 22 min on 32 vCPUs (Intel Xeon).", "Together these used 33 vCPU-hours.", "Of these, the runs added for a random alloy's supercell (methods run: r²SCAN, a learned potential, HSE06) used 33 vCPU-hours.", "A calculation may also rest on runs that weren't added for it.", "Its runs, timed or not, include those on its pure end members."]}}